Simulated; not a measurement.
{"formula": "AlAs", "space_group": "F-43m", "property": "relaxed structure and ground state", "method": {"name": "r²SCAN0", "program": "dft", "in_general": "The crystal is relaxed with density functional theory in a plane-wave PAW code, using r²SCAN0, a hybrid of r²SCAN with a quarter of exact exchange, with spin. DFT starts from a learned potential's guess (PET-MAD or PET-OMat) where that lies near the starting structure, and from the starting structure too where the guess goes far. A few collinear magnetic orders are tried wherever a moment survives, and the relaxation keeps the starting symmetry unless such an order lowers it. All this is at 0 K, for perfectly ordered crystals, without zero-point energy, spin–orbit coupling, a Hubbard U or long-range dispersion forces. Here r²SCAN relaxes each crystal first and searches its magnetic orders. r²SCAN0 then relaxes it again on a coarser k-mesh, and its energy is corrected to the usual mesh by the change that r²SCAN shows between the two. In HSE06, where we tested it, that leaves an error of about 2 meV per atom in an insulator, and up to 20 in a metal. Where both functionals give a crystal no moments and a gap of over 0.15 eV, and r²SCAN shows that the coarser mesh displaces its structure, that is corrected in the same way."}, "values": {"volume_Å3_per_atom": 22.63, "density_g_per_cm3": 3.74, "formation_energy_eV_per_atom": -0.702, "band_gap_eV": 2.94, "least_direct_gap_eV": 3.96, "magnetic_order": "none"}, "structure": {"cell": {"a": 5.657}, "sites": [["Al", "4a", 0, 0, 0], ["As", "4c", 0.25, 0.25, 0.25]], "relaxed_in": "r²SCAN0", "starting_structure": "a measured one from the Crystallography Open Database", "before_relaxation": {"space_group": "F-43m", "cell": {"a": 5.661}, "sites": [["Al", "4a", 0, 0, 0], ["As", "4c", 0.25, 0.25, 0.25]]}}, "measured": ["Measured at an unlisted temperature: a = 5.661 Å (Leszczynski et al., Crystal Research and Technology 27, 97, 1992; COD 1540257). The relaxed volume is 0.2% smaller."], "notes_on_the_results": {"notes": ["Relaxed AlAs: space group F-43m, 2 atoms in the primitive cell, 22.63 Å³ per atom, 3.74 g/cm³", "Neighbours: Al has 4 As at 2.45 Å [AlAs₄ tetrahedron]. As has 4 Al at 2.45 Å.", "Formation energy: −0.702 eV per atom, from fcc Al (space group Fm-3m) and grey As (space group R-3m).", "Magnetism: no moments.", "r²SCAN had relaxed the crystal to 22.89 Å³ per atom.", "Band gap (r²SCAN0): 2.94 eV, indirect, from Γ to X. The least direct gap is 3.96 eV, at Γ. On this structure r²SCAN's gap is 1.80 eV, and its least direct gap is 2.72 eV."]}, "run_times": {"this_calculation": ["r²SCAN single point, 4 runs (2 atoms): from 1 s to 3 s (both of those: 9×9×9 k-mesh) on 4 vCPUs (Intel Xeon), summing to 9 s.", "r²SCAN relaxation (2 atoms, 6×6×6 k-mesh, 3 steps): 3 s on 4 vCPUs (Intel Xeon 6975P-C).", "r²SCAN0 relaxation (2 atoms, 5×5×5 k-mesh, 3 steps): 6 s on 16 vCPUs (Intel Xeon).", "r²SCAN single point with band energies, 4 runs (2 atoms, 6×6×6 k-mesh): from 1 s (bands at 12 k-points) to 2 s (bands at 52 k-points) on 4 vCPUs (Intel Xeon), summing to 5 s.", "r²SCAN0 single point with band energies (2 atoms, 6×6×6 k-mesh, bands at 1 k-point): 4 s on 16 vCPUs (Intel Xeon).", "Together these used 3.8 vCPU-minutes."]}}